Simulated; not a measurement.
{"formula": "Tl4BrCl3", "space_group": "Pmmm", "property": "electric field gradients and quadrupole couplings", "method": {"name": "r²SCAN+rVV10", "program": "dft", "known_error": "In our tests on 74 crystals, 83 quadrupole couplings of various elements lay typically 10% from the measured ones, and within 25% four times in five, though small ones can be far off."}, "notes": ["The gradients are for atoms at rest. Vzz is the tensor's principal value of largest size. A coupling is the size of eQVzz/h, for the isotope's tabulated quadrupole moment Q (Stone, IAEA, INDC(NDS)-0833, 2021). A site's number counts its element's sites in the structure's order.", "Spin–orbit coupling is left out, which can move the gradients at and beside Tl. In our tests it moved some heavy elements' by next to nothing, and Bi's in Bi₂Se₃ by over half.", "We haven't compared a gradient at Tl1, Tl2 and Tl3 with measurement, so the known error doesn't cover it.", "The remaining notes are on the crystal's structure and ground state.", "Without spin–orbit coupling, the gap in r²SCAN+rVV10 of a halide of Tl or Pb is typically about 10% too narrow.", "With spin–orbit coupling a gap in r²SCAN+rVV10 is usually too narrow, so it needn't be nearer the real one than the gap without."], "caution": "Some of these results are doubtful; see the notes after them.", "structure": {"cell": {"a": 3.839, "b": 5.429, "c": 10.822}, "sites": [["Tl", "1a", 0, 0, 0], ["Tl", "1c", 0, 0, 0.5], ["Tl", "2r", 0, 0.5, 0.2575], ["Br", "1f", 0.5, 0.5, 0], ["Cl", "1h", 0.5, 0.5, 0.5], ["Cl", "2s", 0.5, 0, 0.2532]], "relaxed_in": "r²SCAN+rVV10", "starting_structure": "a calculated one from the Materials Project"}, "values": {"sites": {"Tl1": {"Vzz_1e21_V_per_m2": 4.68, "asymmetry": 0.98}, "Tl2": {"Vzz_1e21_V_per_m2": 1.72, "asymmetry": 0.68}, "Tl3": {"Vzz_1e21_V_per_m2": 1.92, "asymmetry": 0.91}, "Br": {"Vzz_1e21_V_per_m2": -1.09, "asymmetry": 0.15, "isotope": "79Br", "quadrupole_coupling_size_MHz": 8.16, "highest_NQR_line_MHz": 4.09}, "Cl1": {"Vzz_1e21_V_per_m2": 0.4, "asymmetry": 0.49, "Vzz_axis": "along a", "isotope": "35Cl", "quadrupole_coupling_size_MHz": 0.788, "highest_NQR_line_MHz": 0.409}, "Cl2": {"Vzz_1e21_V_per_m2": 0.106, "asymmetry": 0.37, "Vzz_axis": "along a", "isotope": "35Cl", "quadrupole_coupling_size_MHz": 0.209, "highest_NQR_line_MHz": 0.107}}}, "ground_state": {"method": "r²SCAN+rVV10", "program": "dft", "energy_above_hull_meV_per_atom": 4, "magnetic_order": "none"}, "notes_on_the_results": {"notes": ["By Löwdin's projections, Cl1's p orbital along the axis of Vzz holds 1.81 electrons, and the two across it 1.81 each on average; Cl2's p orbital along the axis of Vzz holds 1.81 electrons, and the two across it 1.82 each on average. These counts move charge from anions to cations, so they compare only between sites with like neighbours, and to about 0.03 electron. In our tests an imbalance of under 0.2 electron followed the gradient poorly.", "Where the asymmetry is near 1, Vzz's sign and axis say little.", "The remaining notes are on the crystal's structure and ground state.", "An estimate puts this formula's other structure higher. It rests on a stored DFT result in the DFT code's r²SCAN, shifted by a fit to the scale of the DFT code's r²SCAN+rVV10. Only the shift depends on a structure that a learned potential relaxed."]}, "run_times": {"this_property": ["r²SCAN+rVV10 single point with electric field gradients (8 atoms, 180 k-points): 18 s on 4 vCPUs (Intel Xeon).", "r²SCAN+rVV10 single point (8 atoms, 180 k-points): 18 s on 4 vCPUs (Intel Xeon).", "Together these used 2.4 vCPU-minutes."]}}